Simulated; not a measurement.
{"formula": "LaCuSnS3", "space_group": "P2_1/m", "property": "Bader charges", "method": {"name": "r²SCAN, with Bader's analysis of the density", "program": "our DFT code", "known_error": "In our tests on over 100 crystals, our DFT code's and VASP's mean charges of an element differed by 0.01 e in the median, and by about 0.3 e at most, in perchlorates, where our DFT code's match a calculation with all the electrons."}, "notes": ["Sites are numbered by element in the order of the structure's list, and are given only where an element's atoms differ by 0.05 e or more.", "A Bader charge is not an oxidation state: in a salt it's usually smaller, and in an alloy it also counts how the atoms share the space.", "Our own script averages the atoms' charges, and gives any maximum of the density on a bond between two like atoms of a non-metal or metalloid to those atoms.", "The values leave out spin–orbit coupling.", "The remaining notes are on the crystal's structure and ground state.", "r²SCAN puts Cu's and Ag's filled d levels too high, so such a compound's gap is typically 0.6 to 1.1 eV too narrow, and can close."], "caution": "The crystal's structure or ground state is in some doubt; see the notes after the results.", "values": {"mean_charges_e": {"La": 1.86, "Cu": 0.44, "Sn": 1.14, "S": -1.15}, "charges_of_unlike_sites_e": {"S1": -1.24, "S2": -1.05, "S3": -1.16}, "mean_basin_volumes_Å3": {"La": 21.3, "Cu": 13.1, "Sn": 22.7, "S": 28.1}}, "structure": {"cell": {"a": 8.456, "b": 4.013, "c": 8.583, "beta": 99.42}, "sites": [["La", "2e", 0.1612, 0.25, 0.1914], ["Cu", "2e", 0.5839, 0.25, 0.5761], ["Sn", "2e", 0.6672, 0.25, 0.2013], ["S", "2e", 0.0912, 0.25, 0.8424], ["S", "2e", 0.3029, 0.25, 0.5063], ["S", "2e", 0.608, 0.25, 0.8624]], "relaxed_in": "r²SCAN", "starting_structure": "a calculated one from the Open Quantum Materials Database"}, "ground_state": {"method": "r²SCAN", "program": "our DFT code", "energy_above_hull_meV_per_atom": 130, "magnetic_order": "none"}, "notes_on_the_results": {"notes": ["The remaining notes are on the crystal's structure and ground state.", "The crystal's relaxation moved far from the starting structure."]}, "run_times": {"this_property": ["Our DFT code, r²SCAN single point with Bader charges (12 atoms, 150 k-points): 22 s on 4 vCPUs (AMD EPYC)."]}}